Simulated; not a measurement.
{"formula": "Sr3RhSn3", "space_group": "C2/m", "property": "Mössbauer parameters", "of": {"nucleus": "119Sn"}, "method": {"name": "r²SCAN", "program": "dft", "known_error": "In our tests its isomer shifts missed 27 measured ones by 0.12 mm/s on average, and its splittings were typically a quarter off, and too large for tin(II)."}, "notes": ["The parameters are for atoms at rest. Velocities are for the γ ray of 23.87 keV. The splitting has the sign of eQVzz, for the excited level's tabulated quadrupole moment Q of −132 mb (Stone, IAEA, INDC(NDS)-0833, 2021). A site's number counts its element's sites in the structure's order.", "The isomer shift is against CaSnO₃ or SnO₂, from the density at the nucleus by a straight line that is fitted to the measured shifts of 27 sites. How well it ranks similar crystals hasn't been tested.", "Spin–orbit coupling is left out, which can move the gradients at and beside Sn. In our tests it moved some heavy elements' by next to nothing, and Bi's in Bi₂Se₃ by over half.", "Where the asymmetry is near 1, the signs and Vzz's axis say little."], "values": {"sites": {"Sn1": {"isomer_shift_mm_per_s": 1.95, "quadrupole_splitting_mm_per_s": 1.29, "Vzz_1e21_V_per_m2": -14.3, "asymmetry": 0.76, "Vzz_axis": "along b"}, "Sn2": {"isomer_shift_mm_per_s": 1.99, "quadrupole_splitting_mm_per_s": 1.49, "Vzz_1e21_V_per_m2": -15.8, "asymmetry": 0.94, "Vzz_axis": "along b"}, "Sn3": {"isomer_shift_mm_per_s": 1.93, "quadrupole_splitting_mm_per_s": -1.53, "Vzz_1e21_V_per_m2": 18.4, "asymmetry": 0.02, "Vzz_axis": "towards a neighbouring Sn"}}, "mean_isomer_shift_mm_per_s": 1.96}, "structure": {"cell": {"a": 11.888, "b": 4.812, "c": 15.792, "beta": 109.68}, "sites": [["Sr", "4i", 0.0186, 0, 0.3862], ["Sr", "4i", 0.0993, 0, 0.9188], ["Sr", "4i", 0.2428, 0, 0.235], ["Rh", "4i", 0.2586, 0, 0.6049], ["Sn", "4i", 0.3291, 0, 0.4582], ["Sn", "4i", 0.3887, 0, 0.9221], ["Sn", "4i", 0.4559, 0, 0.7565]], "relaxed_in": "r²SCAN", "starting_structure": "a calculated one from the Alexandria database"}, "ground_state": {"method": "r²SCAN", "program": "dft", "energy_above_hull_meV_per_atom": 29, "magnetic_order": "none"}, "notes_on_the_results": {"notes": ["By Löwdin's projections, Sn1's valence shell holds 1.37 s and 2.73 p electrons, of which the p orbital along the axis of Vzz holds 0.98 electrons, and the two across it 0.88 each on average; Sn2's valence shell holds 1.33 s and 3.00 p electrons, of which the p orbital along the axis of Vzz holds 1.17 electrons, and the two across it 0.92 each on average; Sn3's valence shell holds 1.33 s and 3.03 p electrons, of which the p orbital along the axis of Vzz holds 0.82 electrons, and the two across it 1.10 each on average. These counts move charge from anions to cations, so they compare only between sites with like neighbours, and to about 0.03 electron. In our tests such counts followed large changes of a gradient, but not always those of about 10%. In a few test crystals an s electron was worth about +3.6 mm/s of shift, and a p electron −0.4."]}, "run_times": {"this_property": ["r²SCAN single point with electric field gradients, 2 runs (14 atoms): 17 s (240 k-points) and 26 s (432 k-points) on 16 vCPUs (AMD EPYC).", "r²SCAN single point (14 atoms, 240 k-points): 28 s on 16 vCPUs (AMD EPYC).", "Together these used 19 vCPU-minutes."]}}